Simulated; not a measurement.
{"formula": "K6SnI8", "space_group": "Fm-3m", "property": "refractive index and optical absorption", "method": {"name": "r²SCAN+rVV10 by independent particles, moved to HSE06's gap, without excitons, local fields, phonons or spin–orbit coupling", "program": "dft", "known_error": "In our tests on 54 crystals with direct gaps over 1.2 eV, it missed the refractive index measured below the gap by 3% on average, while Abbe numbers were about a quarter too high, and absorption near the edge was often only half the measured."}, "notes": ["The onsets share the error of HSE06's gap. In our tests on 31 oxides and halides of Zn, Cd, Ga, In, Ge, Sn or Sb, HSE06's gap was nearly always narrower than the measured one, by 0.55 eV on average.", "The remaining notes are on the crystal's structure and ground state.", "The gap of a halide in r²SCAN+rVV10 is typically 25 to 35% too narrow, by our tests.", "With spin–orbit coupling a gap in r²SCAN+rVV10 is usually too narrow, so it needn't be nearer the real one than the gap without."], "caution": "Some of these results are doubtful; see the notes after them.", "values": {"refractive_index_at_long_wavelengths": 1.86, "electronic_permittivity": 3.45, "refractive_index_at_589_nm": 1.94, "abbe_number": 14, "onset_of_direct_absorption_at_1_per_μm_eV": 3.77, "onset_above_band_gap_eV": 0.1, "onset_of_direct_absorption_at_10_per_μm_eV": 3.83, "direct_absorption_at_589_nm_per_μm": 0, "efficiency_of_an_ideal_solar_cell_0.5_μm_thick_by_direct_absorption_percent": 0.3}, "structure": {"cell": {"a": 13.922}, "sites": [["K", "24d", 0, 0.25, 0.25], ["Sn", "4a", 0, 0, 0], ["I", "8c", 0.25, 0.25, 0.25], ["I", "24e", 0.2308, 0, 0]], "relaxed_in": "r²SCAN+rVV10", "starting_structure": "a guess, made by putting other elements into another crystal's structure, and relaxing or resizing it with learned potentials"}, "ground_state": {"method": "r²SCAN+rVV10", "program": "dft", "energy_above_hull_meV_per_atom": 9, "magnetic_order": "none"}, "notes_on_the_results": {"notes": ["Every transition is moved up by 0.44 eV, which makes the least direct gap 3.77 eV, as in HSE06. The band gap in HSE06 is 3.66 eV, and without phonons nothing is absorbed between the two.", "The transition across r²SCAN+rVV10's least direct gap, at L, is allowed: its Kane energy 2|p|²/m is 1.72 eV, as a mean over polarisations.", "Up to 11 eV, the mean ε₂, smoothed by 0.1 eV, has peaks of 3.9 at 4.3 eV, 4.9 at 5.2 eV, 5.6 at 7.6 eV and 4.9 at 8.9 eV.", "Spin–orbit coupling, which is left out, narrows the least direct gap by 0.15 eV, and may move the onsets by as much."]}, "run_times": {"this_property": ["HSE06 single point with band energies (15 atoms, 2×2×2 k-mesh, bands at 1 k-point): 20 s on 16 vCPUs (Intel Xeon).", "r²SCAN+rVV10 single point with independent-particle optics (15 atoms, 3×3×3 k-mesh, 213 bands, k·p interpolation between the k-points): 87 s on 4 vCPUs (Intel Xeon).", "r²SCAN+rVV10 single point with independent-particle optics (15 atoms, 3×3×3 k-mesh, 1 k-point for the optics, 42 empty bands): 60 s on 4 vCPUs (Intel Xeon).", "Together these used 15 vCPU-minutes."]}}